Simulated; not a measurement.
{"formula": "K2AgSb", "space_group": "Cmcm", "property": "Seebeck coefficient against doping and temperature", "of": {"carriers": "electrons"}, "method": {"name": "Boltzmann equation at a constant relaxation time, on HSE06's bands with spin–orbit coupling, as our own script fitted them to its levels and r²SCAN's", "program": "The DFT code and BoltzTraP2 26.3.1", "known_error": "In our only tests with gaps over 1 eV in r²SCAN, on three oxides and TiCoSb, whose gaps reach 2.2 eV, it fell short of all 14 measured coefficients, typically by a third."}, "notes": ["BoltzTraP2 interpolated the bands from 203 k-points that symmetry leaves distinct, and misses further points near the edges by about 1 meV.", "Each mass is that of one parabolic band with as many electrons and the same conductivity or Seebeck coefficient.", "The values without an axis are for grains of all orientations side by side.", "While one sign of carrier conducts, the coefficient depends on how the relaxation time changes with energy, and not on its length. The second set of values has scattering in proportion to the density of states, which in doped crystals missed measurements by more, nearly always falling short, and sometimes had the wrong sign.", "Doping only moves the Fermi level in the static crystal's bands, which is crude at 10²¹ per cm³. Phonon drag and polarons are left out, and whether the crystal can be so doped or so heated isn't calculated.", "The remaining notes are on the crystal's structure and ground state.", "The gap in r²SCAN+rVV10 is typically 20 to 30% too narrow, by our tests."], "caution": "Some of these results are doubtful; see the notes after them.", "values": {"net_doping_per_cm3": [1e+18, 1e+19, 1e+20, 1e+21], "seebeck_coefficient_microvolt_per_K": {"300 K": [-402, -211, -69, -44], "600 K": [-497, -302, -133, -77], "900 K": [-568, -372, -197, -107]}, "seebeck_coefficient_with_scattering_by_density_of_states_microvolt_per_K": {"300 K": [-351, -166, -38, -4], "600 K": [-438, -244, -74, 7], "900 K": [-489, -293, -110, 1]}, "seebeck_coefficient_by_axis_microvolt_per_K": {"a": {"300 K": [-395, -205, -65, -32], "600 K": [-488, -293, -125, -82], "900 K": [-560, -364, -190, -129]}, "b": {"300 K": [-403, -212, -68, -31], "600 K": [-495, -300, -131, -79], "900 K": [-567, -371, -197, -126]}, "c": {"300 K": [-404, -213, -70, -48], "600 K": [-499, -304, -136, -76], "900 K": [-571, -374, -198, -98]}}, "conductivity_over_relaxation_time_1e18_per_ohm_m_s": {"300 K": [0.071, 0.7, 6.5, 43], "600 K": [0.067, 0.66, 6.2, 42], "900 K": [0.061, 0.6, 5.6, 40]}, "conductivity_over_relaxation_time_by_axis_1e18_per_ohm_m_s": {"a": {"300 K": [0.04, 0.39, 3.3, 17], "600 K": [0.035, 0.35, 3.1, 18], "900 K": [0.031, 0.3, 2.8, 18]}, "b": {"300 K": [0.031, 0.31, 2.9, 17], "600 K": [0.03, 0.29, 2.7, 17], "900 K": [0.027, 0.26, 2.4, 17]}, "c": {"300 K": [0.14, 1.4, 13, 95], "600 K": [0.14, 1.4, 13, 91], "900 K": [0.12, 1.2, 12, 84]}}, "undoped_seebeck_coefficient_microvolt_per_K": {"900 K": -719}, "undoped_seebeck_coefficient_with_scattering_by_density_of_states_microvolt_per_K": {"900 K": -934}, "undoped_seebeck_coefficient_by_axis_microvolt_per_K": {"a": {"900 K": -638}, "b": {"900 K": -372}, "c": {"900 K": -834}}, "undoped_conductivity_over_relaxation_time_1e18_per_ohm_m_s": {"900 K": 0.00031}, "undoped_conductivity_over_relaxation_time_by_axis_1e18_per_ohm_m_s": {"a": {"900 K": 0.00016}, "b": {"900 K": 0.00016}, "c": {"900 K": 0.00061}}, "undoped_carriers_of_each_sign_per_cm3": {"900 K": 4500000000000000.0}, "fermi_level_above_the_conduction_band_bottom_eV": {"300 K": [-0.05, 0.01, 0.15, 0.44], "600 K": [-0.17, -0.04, 0.13, 0.43], "900 K": [-0.31, -0.13, 0.09, 0.4]}, "conductivity_mass_in_electron_masses": {"300 K": [0.4, 0.4, 0.43, 0.65], "600 K": [0.42, 0.42, 0.46, 0.67], "900 K": [0.46, 0.47, 0.5, 0.71]}, "seebeck_mass_in_electron_masses": {"300 K": [0.49, 0.49, 0.51, 1.5], "600 K": [0.51, 0.52, 0.56, 1.3], "900 K": [0.6, 0.6, 0.67, 1.3]}, "highest_power_factor_over_relaxation_time_1e10_W_per_m_K2_s": {"300 K": 8.3, "600 K": 25, "900 K": 46}, "doping_at_that_power_factor_per_cm3": {"300 K": 1e+21, "600 K": 1e+21, "900 K": 1e+21}, "seebeck_coefficient_at_that_power_factor_microvolt_per_K": {"300 K": -44, "600 K": -77, "900 K": -107}, "with_a_coefficient_of_at_least_100_microvolt_per_K": {"highest_power_factor_over_relaxation_time_1e10_W_per_m_K2_s": {"300 K": 3.6, "600 K": 12}, "doping_at_that_power_factor_per_cm3": {"300 K": 3e+19, "600 K": 2e+20}, "seebeck_coefficient_at_that_power_factor_microvolt_per_K": {"300 K": -129, "600 K": -101}}, "gap_of_these_bands_eV": 1.67}, "structure": {"cell": {"a": 10.384, "b": 8.283, "c": 6.199}, "sites": [["K", "8g", 0.1719, 0.3526, 0.25], ["Ag", "4a", 0, 0, 0], ["Sb", "4c", 0, 0.7338, 0.25]], "relaxed_in": "r²SCAN+rVV10", "starting_structure": "a measured one from the Crystallography Open Database"}, "ground_state": {"method": "r²SCAN+rVV10", "program": "dft", "energy_above_hull_meV_per_atom": 0, "magnetic_order": "none"}, "notes_on_the_results": {"notes": ["The bands are r²SCAN's, corrected by a fit to HSE06's own levels at 50 k-points. Near the edges the fit misses a point that is left out of it by about 6 meV, on average.", "The bands have a gap of 1.67 eV, against a gap of 1.40 eV in r²SCAN with spin–orbit coupling.", "Within 0.3 eV of their bottom, the conduction bands have minima at Γ (one valley).", "The undoped values hang on the gap, and the coefficient above all on the assumption that electrons and holes have the same relaxation time. At 900 K they hold only for a perfect crystal, since a real one's defects can outnumber so few carriers. At 900 K the coefficient can be tens of μV/K off, since the sums count no state over 18 kT from the Fermi level. At 300 and 600 K the gap is too wide for the sums to give them.", "The highest power factor is sought among the dopings of 10¹⁷ to 10²¹ per cm³ that give the coefficient the carriers' own sign, and leave the Fermi level within 0.5 eV of the gap. At 600 and 900 K it is still rising at one of those limits. At 300 and 600 K its coefficient is under 100 μV/K in size, so the carriers' own conduction of heat would leave a poor thermoelectric.", "The remaining notes are on the crystal's structure and ground state.", "The crystal's relaxation began in space group C222_1 with 8 atoms in the primitive cell, and ended within 0.03 Å of the higher symmetry of space group Cmcm."]}, "run_times": {"this_property": ["r²SCAN single point, 2 runs (8 atoms): 9 s (36 k-points) and 12 s (144 k-points) on 4 vCPUs (AMD EPYC).", "r²SCAN single point with band energies, 2 runs (8 atoms, 36 k-points): 9 s (bands at 32 k-points) and 15 s (bands at 67 k-points) on 4 vCPUs (AMD EPYC).", "r²SCAN+SOC single point with band energies, 5 runs (8 atoms, 36 k-points): from 6 s (bands at 9 k-points) to 44 s (bands at 130 k-points) on 16 vCPUs, summing to 79 s.", "r²SCAN+SOC single point with band energies (8 atoms, 36 k-points, bands at 8 k-points): 22 s on 4 vCPUs (Intel Xeon).", "Gaussian-process model of a hybrid's correction to the bands, 4 runs: 2 s each on 4 vCPUs (AMD EPYC), summing to 8 s.", "HSE06+SOC single point with band energies, 3 runs (8 atoms, 3×3×3 k-mesh, light settings): from 71 s (bands at 18 k-points) to 2.1 min (bands at 12 k-points) on 16 vCPUs, summing to 4.7 min.", "BoltzTraP2, band interpolation and Boltzmann transport (8 atoms, 9 bands, 203 irreducible k-points): 5 s on 4 vCPUs (AMD EPYC).", "BoltzTraP2, band interpolation and search for valleys (8 atoms, 9 bands, 203 irreducible k-points): 4 s on 4 vCPUs (AMD EPYC).", "Together these used 1.7 vCPU-hours."]}}